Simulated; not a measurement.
{"formula": "Mn9Fe4Ga11", "space_group": "Cmmm", "property": "relaxed structure and formation energy", "method": {"name": "r²SCAN", "program": "dft", "known_error": "On magnetic metals in our tests, it missed measured formation enthalpies by 0.08 eV per atom and volumes by 2% on average. Its competing phases and elements may have used any of our builds. Put on one zero, their energies agreed within 0.13 meV per atom in nine of ten, but about one magnetic run in fifty ended in another state."}, "notes": ["A learned potential took the relaxation's first steps, and DFT finished it. No distortion of lower symmetry was looked for, except any that an order of spins or orbitals brings, so the crystal may be unstable against one.", "The hull is built from a list of measured and predicted phases of these elements, in the same method. Most of those were relaxed by a learned potential and then loosely by DFT, which in a few left the potential's cell as it was.", "In our tests the cohesive energies of 22 transition metals missed by 0.4 eV per atom on average, and a compound carries its elements' errors in proportion.", "The states at the Fermi level are averaged over about 0.1 eV.", "A label such as Mn1 counts that element's sites, in the structure's order.", "The formation energy is relative to antiferromagnetic δ-Mn (lower in r²SCAN than its usual form), ferromagnetic bcc Fe and α-Ga.", "Our list of phases has no other structure of this formula, so none was compared.", "r²SCAN puts the magnetic metals Cr, Fe and Co too low in energy beside many of their compounds, so one that has been made can seem unstable, most of all where that element is among its competing phases. In our tests, the formation energies of CoSb, Co₂P, Zr₂Co, HfCo₂, FeGe, FeSi and Cr₃Si lay about 0.1 to 0.2 eV per atom above measured ones, but those of Pt's alloys with Cr or Fe (CrPt₃, FePt, FePt₃ and Fe₃Pt) lay about as far below.", "r²SCAN can give a metal moments that are too large, or that the real one lacks, and can choose the wrong order.", "r²SCAN's large moments on Mn made several metals' volumes over 5% too large in our tests."], "caution": "Some of these results are doubtful; see the notes after them.", "structure": {"cell": {"a": 12.468, "b": 19.78, "c": 2.719}, "sites": [["Mn", "2a", 0, 0, 0], ["Mn", "8p", 0.109, 0.2215, 0], ["Mn", "8p", 0.1139, 0.4113, 0], ["Fe", "8p", 0.1743, 0.0962, 0], ["Ga", "2c", 0.5, 0, 0.5], ["Ga", "4h", 0.2561, 0, 0.5], ["Ga", "4j", 0, 0.1213, 0.5], ["Ga", "4j", 0, 0.3181, 0.5], ["Ga", "8q", 0.2184, 0.316, 0.5]], "relaxed_in": "r²SCAN", "before_relaxation": {"source": "a calculated one from the Alexandria database", "space_group": "Cmmm", "cell": {"a": 12.18, "b": 19.628, "c": 2.692}, "sites": [["Mn", "2a", 0, 0, 0], ["Mn", "8p", 0.1052, 0.2218, 0], ["Mn", "8p", 0.1135, 0.4121, 0], ["Fe", "8p", 0.1719, 0.097, 0], ["Ga", "2c", 0.5, 0, 0.5], ["Ga", "4h", 0.2509, 0, 0.5], ["Ga", "4j", 0, 0.1237, 0.5], ["Ga", "4j", 0, 0.3178, 0.5], ["Ga", "8q", 0.2206, 0.3164, 0.5]]}}, "values": {"formation_energy_eV_per_atom": -0.118, "energy_above_hull_meV_per_atom": 91, "cohesive_energy_eV_per_atom": 3.41, "band_gap_eV": 0.0, "states_at_fermi_level_per_eV_per_atom": 0.53, "unenhanced_sommerfeld_coefficient_mJ_per_K2_per_mol_of_atoms": 1.25, "density_g_per_cm3": 7.35, "volume_Å3_per_atom": 13.97, "magnetic_order": "ferrimagnetic", "kind_of_order_is_decided_in_this_method": false, "net_moment_μB_per_formula_unit": 3.69, "dimensions_of_bonding": 3, "is_polar": false, "nearest_neighbours_Å": {"Fe–Ga": 2.55, "Mn–Fe": 2.61, "Mn–Ga": 2.64, "Mn–Mn": 2.72}, "neighbours": {"Mn1": "2 Mn at 2.72 Å, 4 Ga at 2.76 Å and 4 Fe at 2.89 Å", "Mn2 and Mn3": "1 Fe at 2.61 to 2.65 Å, 8 Ga at 2.64 to 2.76 Å and 3 Mn at 2.72 to 2.84 Å", "Fe": "6 Ga (2 at 2.55, 2 at 2.58 and 2 at 2.61 Å), 3 Mn (1 at 2.61, 1 at 2.65 and 1 at 2.89 Å) and 2 Fe at 2.72 Å", "Ga1": "8 Mn at 2.64 Å and 4 Ga (2 at 2.72 and 2 at 3.04 Å) [cuboctahedron]", "Ga2": "4 Fe at 2.55 Å, 3 Ga (2 at 2.72 and 1 at 3.04 Å) and 4 Mn at 2.75 Å", "Ga3": "4 Fe at 2.61 Å, 2 Ga at 2.72 Å and 6 Mn at 2.76 Å", "Ga4": "8 Mn (4 at 2.69 and 4 at 2.71 Å) and 4 Ga at 2.72 Å [cuboctahedron]", "Ga5": "2 Fe at 2.58 Å, 6 Mn (2 at 2.65, 2 at 2.66 and 2 at 2.68 Å) and 4 Ga (3 at 2.72 and 1 at 2.73 Å) [anticuboctahedron]"}, "lowest_mixture_of_other_formulas": [{"formula": "MnGa", "space_group": "P4/mmm", "share_of_atoms": 0.732, "formation_energy_eV_per_atom": -0.236, "structure_is_from": "the Materials Project"}, {"formula": "Fe3Ga", "space_group": "Pm-3m", "share_of_atoms": 0.148, "formation_energy_eV_per_atom": -0.126, "structure_is_from": "the Materials Project"}, {"formula": "MnFe6Ga6", "space_group": "Immm", "share_of_atoms": 0.12, "formation_energy_eV_per_atom": -0.147, "structure_is_from": "Alexandria"}], "energy_above_that_mixture_meV_per_atom": 91}, "notes_on_the_results": {"notes": ["The magnetic order is undecided, since the lowest states are too close to rank with confidence.", "In its magnetic order, a distortion shifts atoms by up to 0.03 Å, which is averaged out in the structure that is given."]}, "run_times": {"relaxation_and_ground_state": ["The learned potential PET-OMat, first guess at the structure, which DFT may not use (24 atoms): 10 s on 4 vCPUs (Intel Xeon).", "r²SCAN single point, 24 runs (spin-polarised): from 31 s (24 atoms, 28 k-points) to 4.0 min (48 atoms, 64 k-points, light settings) on 4 vCPUs, summing to 40 min.", "r²SCAN single point, 28 runs (spin-polarised): from 20 s (24 atoms, 128 k-points, light settings) to 4.7 min (48 atoms, 144 k-points) on 16 vCPUs, summing to 28 min.", "r²SCAN single point, 6 runs (spin-polarised): from 3 s (24 atoms, 128 k-points, light settings) to 4 s (24 atoms, 288 k-points) on one H100 GPU, summing to 22 s.", "r²SCAN relaxation, 7 runs (spin-polarised): from 56 s (24 atoms, 126 k-points, 7 steps) to 3.1 min (48 atoms, 56 k-points, 6 steps) on 16 vCPUs, summing to 14 min.", "r²SCAN single point with band energies (24 atoms, 288 k-points, bands at 141 k-points, spin-polarised): 1.8 min on 16 vCPUs (AMD EPYC).", "Together these used 14 vCPU-hours and 22 s of an H100."]}}